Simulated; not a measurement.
{"formula": "Tl2MgCoF6", "space_group": "Fm-3m", "property": "refractive index and optical absorption", "method": {"name": "r²SCAN+U by independent particles, moved to HSE06's gap, without excitons, local fields, phonons or spin–orbit coupling", "program": "dft", "known_error": "We have no test on magnets, and in our tests on 54 other crystals with direct gaps over 1.2 eV, it missed the refractive index measured below the gap by 3% on average."}, "notes": ["In a magnet one shift for all transitions is crude, and those within an ion's own shell, which colour many such crystals, are missing. If p, d or f levels of Tl form a band edge, spin–orbit coupling mixes them, which can brighten a weak or forbidden transition, though not one that parity forbids.", "The onsets share the error of HSE06's gap. In our tests on 44 magnetic insulators of 3d metals, HSE06 missed the measured gap, mostly an edge of absorption, by 0.7 eV on average, and was usually too wide.", "The remaining notes are on the crystal's structure and ground state.", "In our tests on five chlorides and bromides, the gap in r²SCAN with a U was up to 1.5 eV too narrow. We have tested no fluoride, whose gap may be several eV too narrow.", "r²SCAN+U can choose the wrong magnetic order, or give one to a crystal that really has none.", "With a U, an order of the d orbitals can distort a crystal far more than it really does."], "caution": "Some of these results are doubtful; see the notes after them.", "values": {"refractive_index_at_long_wavelengths": 1.77, "electronic_permittivity": 3.15, "refractive_index_at_589_nm": 1.8, "abbe_number": 39, "onset_of_direct_absorption_at_1_per_μm_eV": 5.57, "onset_above_band_gap_eV": 0.57, "onset_of_direct_absorption_at_10_per_μm_eV": 5.76, "direct_absorption_at_589_nm_per_μm": 0, "efficiency_of_an_ideal_solar_cell_0.5_μm_thick_by_direct_absorption_percent": 0.0}, "structure": {"cell": {"a": 8.216}, "sites": [["Tl", "8c", 0.25, 0.25, 0.25], ["Mg", "4a", 0, 0, 0], ["Co", "4b", 0.5, 0.5, 0.5], ["F", "24e", 0.2467, 0, 0]], "relaxed_in": "r²SCAN+U (U = 2.3 eV on Co)", "starting_structure": "a calculated one from the Alexandria database"}, "ground_state": {"method": "r²SCAN+U", "program": "dft", "energy_above_hull_meV_per_atom": 1, "magnetic_order": "antiferromagnetic"}, "notes_on_the_results": {"notes": ["Every transition is moved up by 1.08 eV, which makes the least direct gap 5.00 eV, as in HSE06. That is also its band gap.", "The transition across r²SCAN+U's least direct gap is forbidden or nearly so: its Kane energy 2|p|²/m is under 0.01 eV. The first transition at that point whose mean Kane energy is 1 eV or more lies 0.57 eV higher.", "Direct absorption that is under 1 per μm, but can still matter in a thick piece, begins at the least direct gap of 5.00 eV.", "The polarisations' onsets lie close together: their spread, from where one reaches 1 per μm to where all do, is 0.06 eV.", "Up to 12 eV, the mean ε₂, smoothed by 0.1 eV, has peaks of 4.1 at 7.4 eV, 3.6 at 8.5 eV and 6.3 at 9.6 eV.", "The order of its spins splits polarisations that the given structure makes alike, so the spread of the onsets is unsure, and the birefringence may owe something to that order.", "The remaining notes are on the crystal's structure and ground state.", "The crystal's relaxation began in space group I4/mmm with 10 atoms in the primitive cell, and ended within 0.03 Å of the higher symmetry of space group Fm-3m."]}, "run_times": {"this_property": ["HSE06 single point with band energies (20 atoms, 24 k-points, bands at 5 k-points, spin-polarised): 52 s on 16 vCPUs (Intel Xeon).", "r²SCAN+U single point with independent-particle optics (20 atoms, 216 k-points, 165 bands, k·p interpolation between the k-points, spin-polarised): 2.4 min on 16 vCPUs (Intel Xeon).", "r²SCAN+U single point with independent-particle optics (20 atoms, 216 k-points, 1 k-point for the optics, 45 empty bands, spin-polarised): 95 s on 16 vCPUs (Intel Xeon).", "Together these used 78 vCPU-minutes."]}}